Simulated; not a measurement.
{"material": "amorphous SiO₂/largely crystalline HfO₂ with an oxide layer of 75% Rb and 25% Mg", "family": "dipole layers between amorphous silica and largely crystalline hafnia", "design": {"dopant": "Rb", "codopant": "Mg", "share": 25}, "added_cations_1e14_per_cm2": {"Mg": 1.81, "Rb": 5.44}, "method": "Learned potentials made this structure. NEP89 quenched the two films, and PET-MAD relaxed them, and then, with every mass set to 25 u, melted the middle of the stack at 5000 K, held it at 3200 K for 4.5 ps, cooled it to 1400 K in 9 ps and then to 100 K, and relaxed it. r²SCAN at 500 eV (PAW, Γ point, dipole correction) then relaxed it for up to 12 steps, towards 0.12 eV/Å. Atoms tagged 0 stayed where the potentials put them, and those tagged 2 moved as one body. The undoped stacks' and crystalline oxides' values were calculated beforehand in the DFT code, with the same PAW files. A threshold shift is the vacuum step of a blank, which is the same stack with a layer of HfO₂, less this stack's.", "check_against_measurements": "This method missed its check: for six elements, differences between mean shifts were 0.32 V off, where 0.25 was allowed and predicting no change gives 0.44. That supports a large change's direction, and not its size. The other quantities are unchecked. No measured shift was compared for Rb.", "limits": "There is no silicon channel, gate metal or fixed charge, and the layer was put at the interface by hand. The potentials have no explicit long-range electrostatics. PET-MAD's energies favour large dipoles more than r²SCAN's do, so it probably exaggerates differences between layers. The slab's free faces can set its gap. The melt's height is fixed by an assumed volume for each oxide, which the added thickness mostly repeats.", "note": "This is one small glass. Its step scatters from glass to glass by 0.6 to 1.2 V, depending on the layer, so only the mean of many is a prediction. A state's shares are as the DFT code divides it among the atoms, and another division would give other shares.", "zero_of_the_shifts": "The blank only adds HfO₂ to HfO₂, which should shift nothing, yet its vacuum step lies 0.26 ± 0.05 V from that of the stack with no layer, for an unknown cause. So the zero of these shifts is unsure by about that much, and those from the blank were mostly more negative than the measured ones.", "threshold_shift_of_all_cells_V": {"mean": -1.719, "standard_error": 0.12, "cells": 122, "mean_from_the_stack_with_no_layer": -1.463}, "r2SCAN": {"vacuum_step_hafnia_less_silica_eV": 0.927, "slab_gap_eV": 2.726, "highest_filled_state_shares": {"Si": 0.0, "O": 0.91, "Hf": 0.05, "Rb": 0.04, "Mg": 0.0}, "lowest_empty_state_shares": {"Si": 0.3, "O": 0.66, "Hf": 0.0, "Rb": 0.04, "Mg": 0.0}, "threshold_shift_V": -2.949, "largest_force_left_eV_per_angstrom": 0.118, "dopants": {"Mg": {"effective_coordination_number": 3.92, "oxygen_bond_angstrom": 1.95, "share_of_its_oxygens_on_Si": 0.43, "share_of_its_oxygens_on_Hf": 0.57}, "Rb": {"effective_coordination_number": 5.2, "oxygen_bond_angstrom": 2.94, "share_of_its_oxygens_on_Si": 0.68, "share_of_its_oxygens_on_Hf": 0.36}}, "Si_O_Si_bridges": 45, "oxygens_on_one_Si": 6, "O_O_bonds": 0}, "structure_from_the_learned_potentials": {"cell_angstrom": [10.5, 10.5, 29.0], "elements": "Si O Si O Si O Si Si O O O Si O Si O O O Si O O O O Si O Si O O O O Si O O O O O O Si Si Si Si Si O O O O O Si O O O O O O O O O Si O O O Si Si O O O Si O Si O O Si Si O O Hf Hf O O Hf O Hf O O O O Hf Hf O Hf O Hf O O Hf O O O O O Hf O Hf O O O O Hf O O O O Hf O O Hf O O Hf Hf O O Hf O Hf Hf O Hf O O O Hf O O O Hf O O O O O O Hf Hf O Rb O Rb O Rb Mg Rb Mg O O Rb O Rb", "tags": "0101000011111101111111011001100100101110100001111000001000010100110100101212211221211221122211122111212111112212111122111222121212212212221212221111111111111", "positions_angstrom": [[3.743, 9.258, 7.253], [5.077, 2.725, 11.176], [0.996, 9.025, 6.411], [2.912, 1.56, 10.491], [5.669, 6.847, 7.419], [3.729, 0.395, 7.466], [1.188, 6.043, 6.092], [9.689, 3.949, 5.861], [8.021, 7.853, 13.322], [1.294, 9.953, 10.264], [7.28, 3.081, 14.781], [8.668, 0.345, 8.967], [1.16, 7.464, 10.291], [1.647, 4.46, 10.805], [6.398, 7.084, 8.844], [6.214, 5.463, 15.424], [3.276, 2.076, 13.005], [6.653, 4.494, 14.263], [0.308, 4.601, 9.882], [8.383, 9.163, 8.75], [5.304, 4.03, 13.367], [1.253, 3.214, 11.765], [3.985, 4.706, 6.213], [5.667, 1.43, 16.278], [2.087, 1.851, 11.898], [5.349, 4.508, 5.288], [6.988, 3.467, 7.121], [7.003, 9.779, 11.649], [0.932, 0.781, 12.301], [10.188, 5.199, 8.526], [9.614, 4.097, 7.488], [9.347, 0.652, 10.419], [8.946, 6.193, 8.811], [3.477, 3.138, 6.452], [1.979, 5.668, 11.787], [4.702, 2.614, 8.534], [4.865, 2.56, 12.823], [8.842, 6.459, 13.593], [3.95, 2.742, 9.984], [4.295, 1.884, 7.149], [6.655, 1.558, 15.013], [2.595, 9.152, 6.104], [4.532, 5.652, 7.464], [8.241, 4.316, 5.155], [0.747, 9.041, 8.022], [3.015, 4.078, 9.976], [1.114, 7.068, 11.987], [8.097, 7.505, 10.804], [1.856, 8.093, 12.908], [8.18, 1.117, 6.117], [0.695, 7.567, 5.745], [9.844, 1.242, 8.126], [0.072, 10.287, 5.923], [0.232, 5.026, 5.274], [9.723, 9.236, 11.99], [2.716, 5.594, 5.688], [6.854, 4.629, 5.97], [5.634, 1.477, 6.337], [7.288, 1.22, 8.528], [7.858, 0.52, 15.077], [9.772, 1.103, 6.475], [8.098, 8.728, 11.941], [5.046, 8.304, 6.916], [3.22, 8.6, 8.646], [10.157, 6.46, 12.574], [7.994, 7.556, 9.215], [6.85, 6.189, 6.48], [1.644, 8.676, 9.321], [0.929, 5.877, 7.703], [10.278, 2.436, 5.677], [0.052, 10.378, 11.224], [7.044, 1.832, 7.032], [7.036, 8.304, 19.792], [3.146, 3.083, 21.832], [5.576, 1.439, 18.431], [1.897, 6.575, 23.418], [6.0, 4.829, 23.842], [9.494, 6.564, 18.204], [2.892, 10.059, 19.649], [0.75, 4.826, 23.845], [1.897, 3.077, 23.418], [4.308, 1.34, 20.119], [8.395, 3.076, 21.833], [9.266, 9.706, 17.943], [6.765, 3.149, 18.185], [9.809, 8.325, 22.314], [7.147, 3.077, 23.419], [4.322, 6.577, 18.144], [2.892, 3.095, 19.671], [0.752, 8.326, 23.839], [4.559, 8.329, 22.314], [5.674, 10.079, 22.029], [1.79, 4.884, 20.015], [5.588, 4.794, 18.615], [1.52, 3.276, 18.077], [0.752, 1.327, 23.841], [8.394, 6.58, 21.832], [9.546, 1.252, 20.018], [1.499, 6.608, 18.099], [5.615, 8.351, 18.311], [3.193, 4.83, 23.79], [8.133, 6.549, 19.723], [0.423, 6.574, 22.029], [4.256, 3.167, 18.193], [4.29, 8.308, 20.15], [1.76, 8.304, 20.018], [8.169, 10.12, 19.693], [9.549, 8.346, 20.202], [0.425, 3.077, 22.028], [3.143, 10.076, 21.831], [6.521, 8.321, 16.506], [9.81, 4.825, 22.315], [1.834, 1.355, 19.71], [7.024, 4.802, 20.082], [0.38, 1.481, 18.158], [1.403, 9.942, 18.14], [8.444, 1.331, 23.79], [1.896, 10.076, 23.416], [0.29, 8.296, 18.6], [0.51, 1.286, 16.289], [6.736, 10.247, 18.22], [9.81, 1.328, 22.315], [6.001, 1.327, 23.844], [7.145, 6.578, 23.417], [8.18, 3.058, 19.69], [3.194, 8.327, 23.789], [2.955, 6.634, 19.685], [3.194, 1.329, 23.784], [4.31, 4.869, 20.186], [8.441, 4.828, 23.787], [4.559, 4.828, 22.315], [9.566, 4.85, 20.203], [8.445, 8.328, 23.79], [8.394, 10.079, 21.833], [0.338, 4.887, 18.621], [5.673, 3.078, 22.03], [3.144, 6.578, 21.832], [6.002, 8.33, 23.841], [7.02, 1.386, 19.967], [0.421, 10.076, 22.029], [6.838, 6.34, 18.128], [4.562, 1.327, 22.313], [7.148, 10.078, 23.419], [5.673, 6.579, 22.027], [7.495, 4.178, 10.506], [9.142, 6.384, 15.154], [3.532, 6.383, 15.42], [9.536, 3.216, 18.168], [3.089, 0.566, 15.792], [7.521, 6.647, 16.301], [10.415, 9.56, 14.746], [7.694, 9.862, 16.59], [4.24, 10.01, 18.137], [7.806, 5.165, 13.239], [4.39, 9.353, 11.718], [5.688, 1.432, 13.612], [10.019, 3.354, 15.038]]}, "structure_after_r2SCAN": {"cell_angstrom": [10.5, 10.5, 29.0], "elements": "Si O Si O Si O Si Si O O O Si O Si O O O Si O O O O Si O Si O O O O Si O O O O O O Si Si Si Si Si O O O O O Si O O O O O O O O O Si O O O Si Si O O O Si O Si O O Si Si O O Hf Hf O O Hf O Hf O O O O Hf Hf O Hf O Hf O O Hf O O O O O Hf O Hf O O O O Hf O O O O Hf O O Hf O O Hf Hf O O Hf O Hf Hf O Hf O O O Hf O O O Hf O O O O O O Hf Hf O Rb O Rb O Rb Mg Rb Mg O O Rb O Rb", "tags": "0101000011111101111111011001100100101110100001111000001000010100110100101212211221211221122211122111212111112212111122111222121212212212221212221111111111111", "positions_angstrom": [[3.743, 9.258, 7.253], [5.123, 2.87, 11.147], [0.996, 9.025, 6.411], [2.972, 1.618, 10.508], [5.669, 6.847, 7.419], [3.729, 0.395, 7.466], [1.188, 6.043, 6.092], [9.689, 3.949, 5.861], [8.079, 7.952, 13.249], [1.36, 10.012, 10.216], [7.585, 3.095, 14.351], [8.666, 0.317, 8.963], [1.149, 7.492, 10.218], [1.679, 4.49, 10.773], [6.398, 7.084, 8.844], [6.492, 5.355, 15.459], [3.368, 2.15, 13.007], [6.816, 4.522, 14.156], [0.317, 4.579, 9.87], [8.394, 9.164, 8.699], [5.364, 4.064, 13.427], [1.316, 3.265, 11.778], [3.985, 4.706, 6.213], [6.053, 1.574, 16.026], [2.167, 1.904, 11.913], [5.349, 4.508, 5.288], [6.988, 3.467, 7.121], [7.166, 9.943, 11.535], [0.998, 0.837, 12.273], [10.188, 5.199, 8.526], [9.614, 4.097, 7.488], [9.414, 0.677, 10.386], [8.946, 6.193, 8.811], [3.477, 3.138, 6.452], [2.042, 5.722, 11.708], [4.702, 2.614, 8.534], [4.946, 2.631, 12.778], [8.916, 6.543, 13.419], [3.984, 2.8, 9.978], [4.295, 1.884, 7.149], [6.957, 1.59, 14.713], [2.595, 9.152, 6.104], [4.532, 5.652, 7.464], [8.241, 4.316, 5.155], [0.747, 9.041, 8.022], [3.008, 4.104, 9.898], [1.17, 7.118, 11.888], [8.125, 7.598, 10.781], [1.917, 8.173, 12.767], [8.18, 1.117, 6.117], [0.695, 7.567, 5.745], [9.844, 1.242, 8.126], [0.072, 10.287, 5.923], [0.232, 5.026, 5.274], [9.827, 9.276, 11.945], [2.716, 5.594, 5.688], [6.854, 4.629, 5.97], [5.634, 1.477, 6.337], [7.288, 1.22, 8.528], [8.162, 0.558, 14.708], [9.772, 1.103, 6.475], [8.199, 8.839, 11.881], [5.046, 8.304, 6.916], [3.22, 8.6, 8.646], [10.199, 6.512, 12.386], [7.993, 7.539, 9.208], [6.85, 6.189, 6.48], [1.677, 8.712, 9.308], [0.929, 5.877, 7.703], [10.278, 2.436, 5.677], [0.144, 10.425, 11.195], [7.044, 1.832, 7.032], [7.583, 8.507, 19.537], [3.725, 3.281, 21.552], [6.124, 1.624, 18.19], [2.476, 6.773, 23.139], [6.58, 5.027, 23.563], [10.079, 6.736, 17.978], [3.412, 10.265, 19.404], [1.33, 5.024, 23.565], [2.477, 3.275, 23.139], [4.872, 1.568, 19.845], [8.975, 3.274, 21.553], [9.744, 9.742, 17.591], [7.342, 3.314, 17.89], [10.388, 8.523, 22.035], [7.727, 3.276, 23.139], [4.867, 6.743, 17.885], [3.484, 3.32, 19.407], [1.332, 8.524, 23.559], [5.139, 8.527, 22.034], [6.254, 10.277, 21.749], [2.351, 5.083, 19.763], [6.177, 4.984, 18.33], [2.118, 3.525, 17.764], [1.332, 1.526, 23.562], [8.974, 6.778, 21.552], [10.119, 1.417, 19.646], [2.071, 6.784, 17.811], [6.113, 8.54, 18.1], [3.773, 5.029, 23.511], [8.697, 6.752, 19.465], [1.002, 6.772, 21.749], [4.818, 3.389, 17.892], [4.84, 8.5, 19.867], [2.314, 8.492, 19.731], [8.728, 10.288, 19.395], [10.109, 8.56, 19.919], [1.005, 3.276, 21.748], [3.723, 10.275, 21.551], [6.834, 8.511, 16.191], [10.389, 5.023, 22.036], [2.408, 1.592, 19.431], [7.597, 4.984, 19.783], [0.969, 1.731, 17.901], [1.907, 10.17, 17.895], [9.024, 1.529, 23.51], [2.476, 10.274, 23.136], [0.834, 8.474, 18.323], [1.014, 1.488, 16.016], [7.266, 10.428, 17.938], [10.39, 1.526, 22.035], [6.581, 1.525, 23.564], [7.725, 6.776, 23.138], [8.741, 3.238, 19.412], [3.774, 8.526, 23.509], [3.516, 6.825, 19.426], [3.773, 1.527, 23.504], [4.885, 5.051, 19.899], [9.021, 5.027, 23.507], [5.139, 5.027, 22.036], [10.117, 5.026, 19.94], [9.024, 8.526, 23.511], [8.973, 10.277, 21.553], [0.894, 5.094, 18.396], [6.253, 3.276, 21.75], [3.724, 6.776, 21.552], [6.582, 8.528, 23.562], [7.587, 1.563, 19.695], [1.0, 10.274, 21.749], [7.383, 6.586, 17.893], [5.141, 1.526, 22.033], [7.727, 10.276, 23.14], [6.253, 6.778, 21.748], [8.168, 3.1, 11.161], [9.316, 6.414, 14.945], [3.639, 5.316, 15.742], [10.113, 3.432, 17.89], [3.538, 0.452, 15.613], [7.717, 6.808, 16.015], [10.823, 9.662, 14.681], [8.13, 9.951, 16.298], [4.758, 10.218, 17.911], [7.813, 5.314, 13.073], [4.798, 8.985, 12.47], [5.864, 1.463, 13.394], [10.233, 3.546, 15.032]]}, "run_times": ["melt and quench of 2 cells with the learned potential PET-MAD, 64 runs (157 atoms): 2,213 to 6,063 s each on 4 vCPUs (AMD EPYC, Intel Xeon).", "r²SCAN relaxation, 122 runs (157 atoms): 121 to 1,077 s each on 16 vCPUs (AMD EPYC, Intel Xeon).", "HSE06 single point, 4 runs (157 atoms): 434 to 821 s each on 16 vCPUs (AMD EPYC, Intel Xeon)."]}